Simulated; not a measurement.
{"formula": "Rb2TiTeO6", "space_group": "R3", "property": "electric field gradients and quadrupole couplings", "method": {"name": "r²SCAN", "program": "dft", "known_error": "In our tests on 74 crystals, 83 quadrupole couplings of various elements lay typically 10% from the measured ones, and within 25% four times in five, though small ones can be far off."}, "notes": ["The gradients are for atoms at rest. Vzz is the tensor's principal value of largest size. A coupling is the size of eQVzz/h, for the isotope's tabulated quadrupole moment Q (Stone, IAEA, INDC(NDS)-0833, 2021). A site's number counts its element's sites in the structure's order.", "Spin–orbit coupling is left out, which can move the gradients at and beside Te. In our tests it moved some heavy elements' by next to nothing, and Bi's in Bi₂Se₃ by over half.", "The remaining notes are on the crystal's structure and ground state.", "The gap in r²SCAN is typically 20 to 30% too narrow, by our tests."], "values": {"sites": {"Rb1": {"Vzz_1e21_V_per_m2": -4.8, "asymmetry": 0.0, "isotope": "87Rb", "quadrupole_coupling_size_MHz": 15.5, "highest_NQR_line_MHz": 7.75}, "Rb2": {"Vzz_1e21_V_per_m2": -5.48, "asymmetry": 0.0, "isotope": "87Rb", "quadrupole_coupling_size_MHz": 17.7, "highest_NQR_line_MHz": 8.85}, "Ti": {"Vzz_1e21_V_per_m2": 0.49, "asymmetry": 0.0, "Vzz_axis": "along c", "isotope": "49Ti", "quadrupole_coupling_size_MHz": 2.95, "highest_NQR_line_MHz": 0.631}, "Te": {"Vzz_1e21_V_per_m2": -1.05, "asymmetry": 0.0}, "O1": {"Vzz_1e21_V_per_m2": 10.0, "asymmetry": 0.06, "isotope": "17O", "quadrupole_coupling_size_MHz": 6.22, "highest_NQR_line_MHz": 1.86}, "O2": {"Vzz_1e21_V_per_m2": 9.19, "asymmetry": 0.03, "isotope": "17O", "quadrupole_coupling_size_MHz": 5.69, "highest_NQR_line_MHz": 1.71}}}, "structure": {"cell": {"a": 5.356, "c": 19.239}, "sites": [["Rb", "3a", 0, 0, 0], ["Rb", "3a", 0, 0, 0.2756], ["Ti", "3a", 0, 0, 0.4733], ["Te", "3a", 0, 0, 0.8009], ["O", "9b", 0.0818, 0.3353, 0.4114], ["O", "9b", 0.0808, 0.7382, 0.5276]], "relaxed_in": "r²SCAN", "starting_structure": "a calculated one, made by putting other elements into a structure from the Materials Project or the Crystallography Open Database and relaxing it with the learned potential PET-OMat"}, "ground_state": {"method": "r²SCAN", "program": "dft", "energy_above_hull_meV_per_atom": 9, "magnetic_order": "none"}, "run_times": {"this_property": ["r²SCAN single point with electric field gradients (10 atoms, 245 k-points): 24 s on 4 vCPUs (Intel Xeon)."]}}